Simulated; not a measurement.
{"formula": "Hf3Te2", "space_group": "I4/mmm", "property": "core-level shift in X-ray photoemission", "of": {"line": "Te 3d", "reference": "NiTe₂, in space group 164"}, "method": {"name": "r²SCAN without spin–orbit coupling, with a core electron lifted to the Fermi level on one atom in a supercell of 45 atoms, and the valence electrons relaxed (ΔSCF). Our own script subtracts the reference crystal's result", "program": "VASP 6.6.1", "known_error": "In our tests on 43 lines of metals it missed the measured shifts by 0.3 eV on average, and Pd's and Pt's in intermetallics were about 0.6 too high."}, "notes": ["A positive shift is a higher binding energy than the reference's. The initial-state part is from the level's depth in the ground state, and the screening part is positive where the hole is screened less well than in the reference. Satellites, vibrations and surfaces are left out.", "The level's depth is from the crystal's own cell, and the screening part from two runs of the supercell with the same settings, with the hole and without. There the hole's atom is a species of its own, and the others may have softer PAW files.", "The reference was calculated at its measured structure."], "structure": {"cell": {"a": 3.683, "c": 18.253}, "sites": [["Hf", "2a", 0, 0, 0], ["Hf", "4e", 0, 0, 0.4064], ["Te", "4e", 0, 0, 0.1657]], "relaxed_in": "r²SCAN+rVV10", "starting_structure": "a calculated one from the Materials Project"}, "values": {"binding_energy_from_the_fermi_level_eV": 572.87, "binding_energy_shift_eV": 0.25, "initial_state_part_eV": -0.41, "screening_part_eV": 0.66, "counted_from": "the Fermi level", "reference_counted_from": "the Fermi level"}, "ground_state": {"method": "r²SCAN+rVV10", "program": "our DFT code", "energy_above_hull_meV_per_atom": 0, "magnetic_order": "none"}, "run_times": {"this_property": ["VASP, r²SCAN ground state with its core levels, 2 runs: 40 s (5 atoms, 800 k-points) and 87 s (3 atoms, 3,757 k-points) on 16 vCPUs (AMD EPYC).", "VASP, r²SCAN ΔSCF core-level binding energy from a ground state and a core-hole run, 2 runs: 8.0 min (45 atoms, 3×3×3 k-mesh) and 10 min (54 atoms, 25 k-points) on 16 vCPUs.", "Together these used 5.4 vCPU-hours.", "Its runs, timed or not, include those on its reference."]}}